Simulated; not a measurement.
{"formula": "NaPd4P2", "space_group": "Cmmm", "property": "optical response and colour of a metal", "method": {"name": "r²SCAN", "program": "our DFT code", "known_error": "In our tests on 21 metals, its reflectance near 633 nm missed the measured one by 4 percentage points in the median, but by 19 to 28 in copper, TiN and AuAl₂, and in an earlier test by 38 in VN."}, "notes": ["The spectrum is that of independent particles, without local fields or spin–orbit coupling. The free electrons' damping isn't calculated, but taken as 0.1 eV. The transitions between bands are smeared by 0.1 eV, and their lifetimes, which would smooth peaks and dips, are left out.", "A reflectance is a flat surface's at normal incidence, and the colour is that of its mirror reflection in daylight. They and ε are means over polarisations. The film is free-standing and has that mean ε, and the sunlight is AM1.5G. The sphere is far smaller than the wavelength, and a value for a range is a mean over photon energy.", "The lowest plasmon is taken as the first energy at which ε₁ rises through zero with an ε₂ under 2, or under 5 if that zero is sharp. The strongest peak of energy loss can lie far higher. Over 8 eV ε₁ often grazes zero, so the plasmon can be many eV wide, and another zero could have counted. Its energy hasn't been tested against measurement."], "values": {"unscreened_plasma_energy_of_free_electrons_eV": 4.17, "least_unscreened_plasma_energy_over_polarisations_eV": 3.74, "polarisation_of_plasmon_and_onset": "along a", "lowest_plasmon_eV": 14.06, "interband_onset_eV": null, "reflectance_percent": {"450 nm": 53, "550 nm": 55, "633 nm": 58, "650 nm": 59}, "permittivity_at_633_nm": {"ε1": -5.7, "ε2": 16}, "interband_ε2": {"0.5 eV": 47, "0.75 eV": 38, "1 eV": 42, "1.25 eV": 32, "1.5 eV": 23, "2 eV": 15, "3 eV": 9.6, "5 eV": 3.6}, "plasmonic_quality_−ε1/ε2_at_633_nm": 0.36, "colour_CIELAB": {"L*": 79, "a*": 0, "b*": 2, "C*": 2}, "sunlight_absorbed_by_an_opaque_piece_percent": 39, "daylight_through_a_10_nm_film_percent": 29, "width_of_hyperbolic_range_eV": 0.0, "absorption_of_a_small_sphere_in_water_um2_per_um3": {"400 to 700 nm": 21, "700 to 1350 nm": 5.2}, "mean_interband_ε2_from_800_to_2500_nm": 36}, "structure": {"cell": {"a": 4.133, "b": 12.882, "c": 4.125}, "sites": [["Na", "2a", 0, 0, 0], ["Pd", "4i", 0, 0.33, 0], ["Pd", "4j", 0, 0.1737, 0.5], ["P", "4j", 0, 0.4135, 0.5]], "relaxed_in": "r²SCAN", "starting_structure": "a calculated one from the Open Quantum Materials Database"}, "ground_state": {"method": "r²SCAN", "program": "our DFT code", "energy_above_hull_meV_per_atom": 0, "magnetic_order": "none"}, "notes_on_the_results": {"notes": ["The free electrons' plasma energy is 4.17 eV (4.6 along a, 3.7 along b and 4.1 along c). The plasmon is given for light polarised along a, where the crystal conducts best. That polarisation's ε₁ first rises through zero at 5.25 eV, but with an ε₂ of 3.3 that is too damped to count as a plasmon. With such a loss a zero counts only if its width is under a fifth of its energy, and this one's width is 1.57 eV. The lowest zero that is sharp, or has little loss, is the plasmon at 14.06 eV.", "For light polarised along a, the ε₂ of the transitions between bands is already over 1 at 0.3 eV, the lowest energy that is looked at, so no onset is given. A clear window, in which it stays under 1 just above the plasmon, is looked for only where the plasmon lies under 5 eV.", "At 633 nm, depending on the polarisation, it reflects 56% along a, 64% along b and 55% along c, a contrast of 10 points by the unrounded values.", "Between 0.5 and 5 eV, a small sphere of it in water absorbs with its most prominent peak at 4.83 eV, where its cross-section for each volume is 89 μm² per μm³ and ε is −1.6 + 4.1i for the polarisation that absorbs most. The sphere's plasmon needs ε₁ near −3.5 and a small ε₂.", "From 4.74 eV to 5.37 eV, ε₁ is negative for one polarisation and positive for another, and that is the widest of several such stretches. But to count as hyperbolic it has to be larger in size than ε₂ in both, and no such range is 0.05 eV wide. Within that stretch it comes nearest at 4.99 eV, where ε is −0.95 + 3.8i along a, 1.1 + 3.5i along b and −1.1 + 3.6i along c.", "The remaining notes are on the crystal's structure and ground state.", "An estimate puts this formula's other structure higher. It rests on a stored DFT result in ABINIT's r²SCAN, shifted by a fit to the scale of our DFT code's r²SCAN. Only the shift depends on a structure that a learned potential relaxed."]}, "run_times": {"this_property": ["Our DFT code, r²SCAN single point with independent-particle optics (7 atoms, 576 k-points, 288-point k-mesh for the optics, 100 bands, k·p interpolation between the k-points): 85 s on 4 vCPUs (Intel Xeon)."]}}